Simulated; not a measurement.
{"formula": "C12H10I3N2Sb", "space_group": "P-1", "property": "Bader charges", "method": {"name": "r²SCAN+rVV10, with Bader's analysis of the density", "program": "our DFT code", "known_error": "In our tests on over 100 crystals, our DFT code's and VASP's mean charges of an element differed by 0.01 e in the median, and by about 0.3 e at most, in perchlorates, where our DFT code's match a calculation with all the electrons."}, "notes": ["Sites are numbered by element in the order of the structure's list, and are given only where an element's atoms differ by 0.05 e or more.", "A Bader charge is not an oxidation state: in a salt it's usually smaller, and in an alloy it also counts how the atoms share the space.", "Our own script averages the atoms' charges, and gives any maximum of the density on a bond between two like atoms of a non-metal or metalloid to those atoms.", "The values leave out spin–orbit coupling.", "The remaining notes are on the crystal's structure and ground state.", "The gap in r²SCAN+rVV10 is typically 20 to 30% too narrow, by our tests.", "With spin–orbit coupling a gap in r²SCAN+rVV10 is usually too narrow, so it needn't be nearer the real one than the gap without."], "caution": "The crystal's structure or ground state is in some doubt; see the notes after the results.", "structure": {"cell": {"a": 8.898, "b": 9.587, "c": 10.65, "alpha": 67.35, "beta": 85.68, "gamma": 78.68}, "sites": [["N", "2i", 0.1113, 0.0924, 0.2318], ["N", "2i", 0.2176, 0.2657, 0.778], ["H", "2i", 0.0737, 0.7618, 0.7296], ["H", "2i", 0.0804, 0.4257, 0.2733], ["H", "2i", 0.0655, 0.3234, 0.914], ["H", "2i", 0.2092, 0.5112, 0.9351], ["H", "2i", 0.3094, 0.9591, 0.1961], ["H", "2i", 0.3197, 0.4918, 0.2762], ["H", "2i", 0.3818, 0.2227, 0.6434], ["H", "2i", 0.413, 0.659, 0.8565], ["H", "2i", 0.4782, 0.1379, 0.1881], ["H", "2i", 0.4599, 0.5995, 0.3449], ["C", "2i", 0.0485, 0.2216, 0.2508], ["C", "2i", 0.1349, 0.3263, 0.2511], ["C", "2i", 0.1713, 0.3448, 0.8581], ["C", "2i", 0.2518, 0.449, 0.8697], ["C", "2i", 0.2631, 0.0656, 0.2098], ["C", "2i", 0.293, 0.3007, 0.228], ["C", "2i", 0.3484, 0.2876, 0.7081], ["C", "2i", 0.3565, 0.1666, 0.2051], ["C", "2i", 0.3814, 0.4095, 0.2346], ["C", "2i", 0.3886, 0.4728, 0.7974], ["C", "2i", 0.4364, 0.3878, 0.7154], ["C", "2i", 0.4731, 0.5829, 0.8079], ["Sb", "2i", 0.0421, 0.0901, 0.7685], ["I", "2i", 0.1428, 0.6692, 0.4487], ["I", "2i", 0.2176, 0.8168, 0.0159], ["I", "2i", 0.2532, -0.0014, 0.591]], "relaxed_in": "r²SCAN+rVV10", "starting_structure": "a measured one from the Crystallography Open Database"}, "values": {"mean_charges_e": {"N": -1.36, "H": 0.09, "C": 0.16, "Sb": 1.28, "I": -0.46}, "charges_of_unlike_sites_e": {"C1": 0.52, "C2": -0.01, "C3": 0.52, "C4": -0.03, "C5": 0.51, "C6": 0.0, "C7": 0.52, "C8": -0.01, "C9": -0.03, "C10": 0.01, "C11": -0.02, "C12": -0.03, "I1": -0.46, "I2": -0.52, "I3": -0.39}, "mean_basin_volumes_Å3": {"N": 14.4, "H": 6.3, "C": 11.0, "Sb": 22.3, "I": 50.1}}, "ground_state": {"method": "r²SCAN+rVV10", "program": "our DFT code", "energy_above_hull_meV_per_atom": 219, "magnetic_order": "none"}, "notes_on_the_results": {"notes": ["The basins leave out 4% of the cell, where the density is under 0.001 electrons per bohr³.", "The remaining notes are on the crystal's structure and ground state.", "The ground state's band edges weren't searched for again with spin–orbit coupling, so its gap with that may be too wide."]}, "run_times": {"this_property": ["Our DFT code, r²SCAN+rVV10 single point with Bader charges (56 atoms, 60 k-points): 31 s on 16 vCPUs (AMD EPYC)."]}}